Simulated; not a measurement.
{"formula": "CaPo", "space_group": "Fm-3m", "property": "band gap", "method": {"name": "HSE06, without phonons or spin–orbit coupling, but for the values that name the coupling", "program": "dft", "known_error": "We have no test against measurement on compounds of Po or At, and in our tests on 56 of Tl, Pb or Bi, HSE06 without spin–orbit coupling missed the measured gap by 0.5 eV on average, and was usually too wide."}, "notes": ["The change that spin–orbit coupling makes to the gap is from HSE06 made self-consistent with it.", "The gap with the coupling is the one to compare with measurement.", "In our tests on 16 gaps under 4 eV, HSE06 with the coupling was 0.2 eV narrower than measured on average, and it can be 1 eV narrower in an ionic crystal.", "The remaining notes are on the crystal's structure and ground state.", "Nearly all the compounds of Po from which the hull is built are copies of like elements' compounds, so a missing competing phase is likelier than usual."], "values": {"band_gap_eV": 2.07, "gap_type": "indirect", "valence_top_at": "Γ", "conduction_bottom_at": "X", "least_direct_gap_eV": 2.48, "least_direct_gap_at": "Γ", "band_gap_with_spin_orbit_eV": 1.21, "least_direct_gap_with_spin_orbit_eV": 1.64}, "structure": {"cell": {"a": 6.502}, "sites": [["Ca", "4a", 0, 0, 0], ["Po", "4b", 0.5, 0.5, 0.5]], "relaxed_in": "r²SCAN+rVV10", "starting_structure": "a calculated one from the Materials Cloud three-dimensional crystals database, as copied in the data set Massive Atomic Diversity"}, "ground_state": {"method": "r²SCAN+rVV10", "program": "dft", "energy_above_hull_meV_per_atom": 0, "band_gap_eV": 1.72, "band_gap_with_spin_orbit_eV": 0.94, "magnetic_order": "none"}, "run_times": {"this_property": ["HSE06 single point with band energies (2 atoms, 5×5×5 k-mesh, bands at 2 k-points): 12 s on 16 vCPUs (Intel Xeon).", "HSE06 single point (2 atoms, 4×4×4 k-mesh): 11 s on 16 vCPUs (AMD EPYC).", "HSE06+SOC single point (2 atoms, 4×4×4 k-mesh): 7 s on 16 vCPUs (AMD EPYC).", "Together these used 8.0 vCPU-minutes."]}}